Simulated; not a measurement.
{"fragment": "MoO(acac)", "formula": "MoC5H7O3", "abbreviations": {"acac": "acetylacetonate, C5H7O2"}, "face": "Mo(321)", "about": "Part of a network of reactions for the thermal atomic layer deposition of Mo on itself. The slab was cut from the crystal at rev-vdW-DF2's lattice (a = 3.149 Å), and is 8.2 Å thick, with its lowest 45% of atoms held. It has narrow (110) terraces, between close-packed steps. In rev-vdW-DF2's tests of this slab with Cl, CO and an adatom, a finer k-mesh than the energies' moved an energy of adsorption by up to 0.02 eV (0.9%), a wider cell (where the site was the same) by 0.010 eV (0.5%), and more held layers by 0.007 eV (0.4%), where the percentages are of those energies' mean size.", "method": "Plane-wave PAW DFT. rev-vdW-DF2 made the structures and vibrations, from starts that learned potentials proposed, and r²SCAN+rVV10, optB88-vdW and RPBE are single points on those structures. optB88-vdW is close kin to rev-vdW-DF2, so their agreement shows little, and RPBE has no dispersion, so it binds large fragments too weakly. A star marks what is adsorbed. Each fragment is alone in its cell on a clean face, where a film that grows is crowded and rough. Energies are electronic, with no zero-point energy unless they say so. The slab is Mo66, with its lowest 30 atoms held, in a cell of 1.11 nm² by 25 Å, with a dipole correction. Its k-mesh is 2×2 shifted for structures and 3×3 for energies, which are extrapolated from a Gaussian smearing of 0.2 eV. Each energy had a search for lower electronic states. rev-vdW-DF2's also tested for a magnet, and the other methods have spin only where it found one. Free molecules and solids were relaxed in rev-vdW-DF2 too, in cells and meshes of their own, and each method has one cutoff for them and the slab. Atoms count as bonded within 1.22 times the sum of their covalent radii plus 0.1 Å, and hollows of different stacking aren't told apart. Wavenumbers are with the slab held still, so by the reduced mass the stretch of a bond to one of its atoms is too low, by up to about half where that atom is much the lighter.", "search": "The learned potential PET-MAD relaxed 112 starts, which were made by docking it at random sites. It then tried 96 changes to the lowest. Another learned potential relaxed 144 more starts. DFT relaxed 6 of the proposed structures. Its state came from none of those searches' starts, but from a second search or a saddle's descent.", "known_errors": ["Against 9 binding energies of H, O and small molecules on Ru, Rh and Ir, derived from measurements, the mean absolute error was 0.33 eV (29% of the mean size) in rev-vdW-DF2, 0.49 (43%) in r²SCAN+rVV10, 0.33 (29%) in optB88-vdW and 0.29 (25%) in RPBE. In rev-vdW-DF2, all of them were too strong. RPBE's error is mostly that of NH₃ and two alkanes, which it binds too weakly or not at all. In rev-vdW-DF2, 7 differences between them of over 0.2 eV (0.61 on average) were 25% off, and 100% had the right sign. So rev-vdW-DF2 missed our pass mark (0.2 eV and 25%, with differences under 50% off and 85% right in sign). Trends between faces are barely tested. No measured case had a halogen, a precursor or a large ligand, or was on Mo or a compound.", "In all 26 whole reactions that were checked against tabulated enthalpies (of metal halides, carbonyls and RuO₄), all four methods put the way from the gaseous precursor to the film too far uphill, by a mean 1.6 to 1.9 eV a molecule (47% to 57% of the mean size). Their spread doesn't show this error, and how it's shared among the steps is unknown.", "A random 75 early fragments were searched again, about three times as hard and from another seed. In rev-vdW-DF2 that found a state over 0.1 eV lower (3% of a mean formation energy) in 6 of them, by at most 0.8 eV. The larger ones among them had had about 50 to 65 starts on PET-MAD, where later ones have 112."], "first_starts_that_became_something_else_on_PET-MAD": {"MoHO(CH3C(O)CC(CH3)O)*": 4, "MoO(CH3C(O)CC(CH3)O)* + H*": 2, "Mo(acac)* + O*": 1, "MoHO(CH3C(O)CHC(CH2)O)*": 1, "others": 1}, "formation_energy_eV": {"reaction": "Mo(solid) + 5 CH4(g) + 3 H2O(g) → MoO(acac)* + 9.5 H2(g)", "rev-vdW-DF2": 0.25, "r²SCAN+rVV10": 0.42, "optB88-vdW": 0.06, "RPBE": 3.29, "range": "3.23 eV, 321% of their mean size (0.36 eV without RPBE)", "signs": "agree"}, "in_rev-vdW-DF2": {"bonded": "Mo to 6 Mo; C to 1 Mo (×2); O to 3 Mo (×2); O to 2 Mo", "bonds_to_the_slab_Å": {"Mo1–Mo(s)": [2.56, 2.62, 2.87, 2.9, 3.08, 3.17], "C6–Mo(s)": [2.46], "O7–Mo(s)": [2.13, 2.17, 2.37], "C10–Mo(s)": [2.6], "O15–Mo(s)": [2.15, 2.22, 2.25], "O16–Mo(s)": [2.04, 2.08]}, "own_bonds_Å": {"Mo1–C6": 2.34, "C2–C6": 1.51, "C6–O7": 1.46, "Mo1–C8": 2.2, "C6–C8": 1.46, "Mo1–C10": 2.52, "C8–C10": 1.43, "C10–C11": 1.51, "C10–O15": 1.41, "Mo1–O16": 2.03}, "bader_charge_e": -2.2, "bader_charges_e": {"Mo1": 0.72, "C2": 0.03, "C6": 0.17, "O7": -1.09, "C8": -0.19, "C10": 0.31, "C11": 0.04, "O15": -1.15, "O16": -1.12}, "work_function_eV": {"clean": 4.45, "with_it": 3.87}, "d_band_centre_of_the_bonded_atoms_when_clean_eV": -0.18, "largest_move_of_a_slab_atom_Å": 0.16, "wavenumbers_cm-1": "97 105 116 133 153 158 182 187 196 213 243 250 287 315 351 382 394 427 468 480 499 528 612 699 728 800 911 989 1003 1007 1024 1125 1184 1232 1351 1354 1391 1394 1410 1412 1426 2878 2910 2934 2975 2998 3012 3019", "poses_and_their_eV_above_it_on_the_structures_mesh": [["Mo to 6 Mo; C to 1 Mo (×2); O to 3 Mo (×2); O to 2 Mo", 0.0], ["Mo to 6 Mo; C to 1 Mo (×3); O to 1 Mo (×2); C to 2 Mo; H to 1 Mo; O to 2 Mo", 0.38], ["Mo to 6 Mo; C to 1 Mo; O to 2 Mo (×2); O to 3 Mo", 0.65], ["Mo to 6 Mo; C to 1 Mo (×2); O to 2 Mo (×3); C to 2 Mo", 0.87]], "structure_Å": "Mo1 0.00 0.00 0.89; C2 2.72 -0.68 2.53; H3 3.32 -0.32 3.39; H4 3.38 -1.26 1.87; H5 1.94 -1.37 2.90; C6 2.09 0.49 1.80; O7 3.14 1.33 1.25; C8 0.99 1.14 2.49; H9 0.68 0.76 3.46; C10 0.27 2.26 1.96; C11 -0.87 2.85 2.76; H12 -1.52 3.46 2.12; H13 -1.48 2.05 3.20; H14 -0.47 3.49 3.57; O15 0.98 3.22 1.22; O16 -1.56 -1.17 1.44; Mo(s) -1.03 0.12 -1.52; Mo(s) 1.00 -1.78 -1.42; Mo(s) 1.97 0.54 -0.66; Mo(s) -0.08 2.44 -0.61; Mo(s) -3.01 -0.64 0.11; Mo(s) -0.97 -2.60 0.06; Mo(s) 4.91 1.05 0.04; Mo(s) 2.85 3.05 0.03; Mo(s) 0.85 4.99 0.01"}, "run_times": ["a search for a fragment's poses with the learned potential PET-MAD (82 atoms): 906 s on 16 vCPUs (Intel Xeon).", "relaxations with a learned potential, and not DFT (82 atoms): 10 s on one shared H100.", "rev-vdW-DF2 relaxation of a slab, 7 runs (66 to 82 atoms): 29 to 460 s each on 16 vCPUs (AMD EPYC).", "rev-vdW-DF2 single point on a slab, with a search for lower electronic states, 3 runs (66 to 82 atoms): 16 to 300 s each on 16 vCPUs (AMD EPYC).", "r²SCAN+rVV10 single point on a slab, with a search for lower electronic states, 2 runs (66 to 82 atoms): 117 to 225 s each on 16 vCPUs (AMD EPYC).", "optB88-vdW single point on a slab, with a search for lower electronic states, 2 runs (66 to 82 atoms): 36 to 78 s each on 16 vCPUs (AMD EPYC, Intel Xeon).", "RPBE single point on a slab, with a search for lower electronic states, 2 runs (66 to 82 atoms): 34 to 67 s each on 16 vCPUs (AMD EPYC, Intel Xeon).", "rev-vdW-DF2 force constants of an adsorbate by finite differences in the DFT code, 3 runs (82 atoms): 494 to 2,063 s each on 16 vCPUs (AMD EPYC, Intel Xeon)."]}